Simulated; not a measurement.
{"formula": "TbMnO3", "space_group": "Pnma", "property": "the electronic and static permittivities, Born charges and optical vibrations at Γ", "method": {"name": "the dielectric response, starting from the crystal as relaxed in revPBE+D3", "program": "our DFT code", "run_in": "revPBE+D3", "as_run": ["Our DFT code calculated the response to a field and the vibrations at Γ by perturbation theory in revPBE+D3, for the relaxed crystal, in its magnetic order and averaged over that order's domains."], "by_quantity": ["birefringence: revPBE+D3, of the electrons alone, at long wavelengths; in size", "refractive index: revPBE+D3, of the electrons alone, at long wavelengths"], "in_general": "Perturbation theory gives the electronic permittivity and, except in most magnets, the Born charges. Where it can't take the ground state's functional, another stands in. Harmonic vibrations give the ions' part. Against measurements, r²SCAN's electronic permittivity was typically 5% off (HSE06's 2%), at worst 31% high or 66% low, and the top frequency 3%. Across 120 crystals, r²SCAN's static permittivity was typically 4% off below 20, and 21% above. Our DFT code gives the electrons' response and force constants. A repeat uses VASP. Our own scripts take slopes where runs give only forces or Berry phases, impose symmetry and sum rules, find the modes, and apply Gonze and Lee's formulas.", "caveats": ["In our tests r²SCAN's ε∞ was 7% above measurement in GaAs, but 29% in Cu₂O, whose band edge has d states.", "Our PAW files hold the 4f electrons of Tb in the core, as those of a trivalent ion, so its 4f moments and levels are left out unless a method treats that shell by name."]}, "notes": ["Our DFT code calculated the response to a field and the vibrations at Γ by perturbation theory in revPBE+D3, for the relaxed crystal, in its magnetic order and averaged over that order's domains."], "caution": "Some of these results are doubtful; see the notes after them.", "values": {"electronic_permittivity": 8.44, "static_permittivity": 22.2, "refractive_index": 2.906, "birefringence": 0.379, "lowest_optical_vibration_at_Γ_in_cm⁻¹": 78, "highest_vibration_at_Γ_without_the_longitudinal_shift_in_cm⁻¹": 625, "highest_vibration_at_Γ_with_the_longitudinal_shift_in_cm⁻¹": 666}, "structure": {"cell": {"a": 5.877, "b": 7.371, "c": 5.266}, "sites": [["Tb", "4c", 0.0861, 0.25, 0.48], ["Mn", "4a", 0, 0, 0], ["O", "4c", 0.467, 0.25, 0.6099], ["O", "8d", 0.1733, 0.5527, 0.7012]], "relaxed_in": "revPBE+D3", "starting_structure": "a measured one from the Crystallography Open Database"}, "notes_on_the_results": {"notes": ["Electronic permittivity ε∞, with the ions held: 9.34 along a, 7.17 along b and 8.83 along c, with a mean of 8.44. Well below the gap and above the vibrations, the mean gives a refractive index of 2.906, and the birefringence is 0.379. In revPBE+D3, whose gaps are usually too narrow, the least direct gap is only 0.74 eV, so the index and the figures that follow from it may be too large. In our tests r²SCAN's ε∞ was 7% above measurement in GaAs, but 29% in Cu₂O, whose band edge has d states.", "Born charges in e, as means over directions: Tb +3.90 (principal values +3.61, +3.79 and +4.31), Mn +3.55 (principal values +2.79, +3.81 and +4.06), O1 −2.43 (principal values −3.50, −2.12 and −1.69), O2 −2.51 (principal values −3.33, −2.21 and −2.00).", "Static permittivity, with the ions free and the cell held: 21.2 along a, 19.8 along b and 25.6 along c, with a mean of 22.2. Of the 13.7 that the ions add to the mean, 2.11 comes from the vibration at 246 cm⁻¹ (kinetic energy 47% Mn, 42% O and 11% Tb), 2.06 from that at 208 cm⁻¹ (65% Mn, 19% O and 16% Tb) and 1.47 from that at 177 cm⁻¹ (38% Mn, 37% Tb and 25% O). The lowest vibration that adds 0.1 or more is at 109 cm⁻¹ (71% Tb and 24% Mn), and adds 0.10. The polar vibrations' mean frequency, weighted by what each adds and taken over inverse squares, is 236 cm⁻¹.", "Optical vibrations at Γ, without the longitudinal shift, run from 78 to 625 cm⁻¹, and number 57. The lowest one's kinetic energy is 81% Tb and 15% Mn, and the highest one's 99% O. With the field that a long polar wave brings, the highest frequency in any direction is 666 cm⁻¹, and that vibration's kinetic energy is 80% O and 19% Mn."], "on_the_method": {"caveats": ["In revPBE+D3, whose gaps are usually too narrow, the least direct gap is only 0.74 eV, so the index and the figures that follow from it may be too large."]}}, "run_times": {"this_calculation": ["Our DFT code, revPBE+D3 DFPT Γ-point phonons, permittivity and Born charges with their ground state (40 atoms, 96 k-points, 384-point k-mesh for the field's response in a reduced basis, spin-polarised): 42 min on 32 vCPUs (AMD EPYC)."]}}